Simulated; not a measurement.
{"formula": "Rb3Ce2ScS6", "space_group": "C2/m", "property": "refractive index and optical absorption", "method": {"name": "r²SCAN+rVV10 by independent particles, moved to HSE06's gap, without excitons, local fields, phonons or spin–orbit coupling", "program": "dft", "known_error": "We have no test on magnets, and in our tests on 54 other crystals with direct gaps over 1.2 eV, it missed the refractive index measured below the gap by 3% on average."}, "notes": ["Spin–orbit coupling, which is left out, splits a partly filled f shell, and may change the gap and this spectrum markedly.", "The onsets share the error of HSE06's gap. We have no test on such magnets, and in our tests on 44 magnetic insulators of 3d metals HSE06 missed the measured gap by 0.7 eV on average.", "Coordinates of k are in the reciprocal axes of the conventional cell.", "The remaining notes are on the crystal's structure and ground state.", "r²SCAN leaves the 4f electron of trivalent Ce at the Fermi level, which can make an insulator a metal. A partly filled 4f shell has several states in r²SCAN, and a calculation can end in one that is up to 0.1 eV per atom above the lowest.", "Beside the open 4f shell of trivalent Ce, Eu or Yb, the gap in r²SCAN+rVV10 usually opens at the 4f levels, and was 4 to 8 times too narrow in our tests on five oxides.", "r²SCAN+rVV10 can choose the wrong magnetic order, or give one to a crystal that really has none."], "caution": "Some of these results are doubtful; see the notes after them.", "structure": {"cell": {"a": 7.118, "b": 12.325, "c": 7.953, "beta": 107.4}, "sites": [["Rb", "2a", 0, 0, 0], ["Rb", "4g", 0, 0.33, 0], ["Ce", "4h", 0, 0.1664, 0.5], ["Sc", "2d", 0, 0.5, 0.5], ["S", "4i", 0.2534, 0, 0.6945], ["S", "8j", 0.2203, 0.3442, 0.6932]], "relaxed_in": "r²SCAN+rVV10", "starting_structure": "a calculated one from the Alexandria database"}, "values": {"refractive_index_at_long_wavelengths": 2.03, "electronic_permittivity": 4.12, "refractive_index_at_589_nm": 2.09, "refractive_index_at_589_nm_by_polarisation": {"perpendicular to the ab plane": 2.01, "along a": 2.13, "along b": 2.13}, "birefringence_at_long_wavelengths": 0.095, "birefringence_at_589_nm": 0.115, "abbe_number": 20, "onset_of_direct_absorption_at_1_per_μm_eV": 2.88, "onset_above_band_gap_eV": 0.07, "onset_of_direct_absorption_at_10_per_μm_eV": 5.3, "direct_absorption_at_589_nm_per_μm": 0, "efficiency_of_an_ideal_solar_cell_0.5_μm_thick_by_direct_absorption_percent": 5.0}, "ground_state": {"method": "r²SCAN+rVV10", "program": "dft", "energy_above_hull_meV_per_atom": 22, "magnetic_order": "ferromagnetic", "kind_of_order_is_decided_in_this_method": false}, "notes_on_the_results": {"notes": ["Every transition is moved up by 2.22 eV, which makes the least direct gap 2.84 eV, as in HSE06. The band gap in HSE06 is 2.81 eV, and without phonons nothing is absorbed between the two.", "The transition across r²SCAN+rVV10's least direct gap, at the zone-boundary point k = (0, 1, 0), is weak: its Kane energy 2|p|²/m is 0.02 eV, as a mean over polarisations. The first transition at that point whose mean Kane energy is 1 eV or more lies 2.40 eV higher.", "Some polarisation reaches 1 per μm at 2.87 eV, and at 3.04 eV all of them do, a spread of 0.17 eV. The first polarisation lies at 9° from a and the last nearly perpendicular to the ab plane, 78° apart.", "Up to 10 eV, the mean ε₂, smoothed by 0.1 eV, has peaks of 0.42 at 3.2 eV, 6.3 at 5.8 eV, 4.8 at 7.3 eV and 6.2 at 9.0 eV.", "Sunlight (AM1.5G) offers 3.0 mA/cm² above the band gap of 2.81 eV, of which a film 500 nm thick on a mirror, with no reflection at its front, absorbs 2.2. With only the radiative loss of a perfect absorber with that gap, a film's efficiency would be 5.0%. That is as uncertain as the absorption near the edge.", "The shift exceeds the gap that it corrects, so the strength of the absorption near the edge is uncertain. Where that absorption is strong, the index is uncertain too, even at long wavelengths. In a magnet one shift for all transitions is crude, and those within an ion's own shell, which colour many such crystals, are missing. r²SCAN+rVV10 misplaces the f levels of Ce, so the transitions from or to them are unreliable.", "The remaining notes are on the crystal's structure and ground state.", "The magnetic order is undecided, since the lowest states are too close to rank with confidence.", "The gap depends on the order: in r²SCAN+rVV10 and on the same k-points, another state, with opposed spins and no net moment, has a gap that is 0.09 eV wider."]}, "run_times": {"this_property": ["HSE06 single point with band energies (12 atoms, 3×3×3 k-mesh, bands at 5 k-points, spin-polarised): 5.1 min on 16 vCPUs (Intel Xeon).", "r²SCAN+rVV10 single point with independent-particle optics, 2 runs (12 atoms, 108 k-points, spin-polarised): 75 s (1 k-point for the optics, 48 empty bands) and 6.5 min (89 empty bands, k·p interpolation between the k-points) on 16 vCPUs.", "Together these used 3.4 vCPU-hours."]}}